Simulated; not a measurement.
{"material": "amorphous La₂Hf₂O₇", "defect": "Mg in place of La", "method": "These results are calculated by density functional theory, in the hybrid HSE06 unless a key names another functional. The film is modelled by 6 periodic cells, with no surface, which were chosen from 8 for a low energy and a wide gap. First the learned potential PET-MAD-S 1.6 quenched them from the melt at about 80 K/ps, with springs to keep hot anions from pairing. r²SCAN then aged each by keeping whichever of over 100 local disturbances lowered it, and r²SCAN+rVV10 relaxed it to zero stress. Plain r²SCAN then relaxed its atoms once more. Each site is a random La atom of a cell. The film only relaxes about the defect, and isn't melted or annealed with it, so an impurity that was there during growth may be bonded otherwise. Our plane-wave PAW DFT code relaxed each charge at fixed volume and spin, first in r²SCAN (500 eV) from distorted starts and from the neighbouring charges' structures, and then in HSE06 (450 eV) from the best of those, at Γ. Spin–orbit coupling and zero-point motion are left out. Charged cells have Kumagai and Oba's correction, and vertical levels that of Gake et al., both in our own code, with the film's dielectric constants from perturbation theory in r²SCAN, at Γ in one to three of its cells.", "known_error": "In our tests, mostly on vacancies, H and main-group guests in oxides and nitrides, a site's thermodynamic level in HSE06 moved by 0.05 eV in VASP at the same structures (root mean square), by 0.2 in a cell four times as large, and by 0.2 with 60% more starts, which moved a mean of six sites by 0.1. Most hardly moved, and a few by 1 eV or more. Those starts moved HSE06's vertical levels by 0.4 eV, and formation energies in both HSE06 and r²SCAN by 0.2, apart from two sites in Si₃N₄. Where we compared them, HSE06's gaps of such cells lay from about 1.5 eV under measured ones (SiO₂ and AlN) to about 1 over (Nb₂O₅), so whether a level near an edge is in a real film's gap isn't settled.", "check_against_measurements": "In HSE06, eleven vertical levels in amorphous oxides were 0.9 eV from measured absorption, photoemission and detrapping energies (root mean square), which misses our bar of 0.6, though an absorption also has the attraction that these leave out. The error in a change was 1.2 eV, against 2.1 for predicting none. HSE06's thermodynamic levels in two silicate glasses failed against redox potentials in melts: under 80% of pairs were in order, and changes were worse than predicting none. A melt compensates each charge and these cells don't, and the errors follow the defect's charge, by about 1 eV for each unit.", "definitions": "A level is the Fermi level at which two relaxed charges are equal in energy, whatever barrier lies between them. A vertical level keeps the atoms of its first charge, and has no attraction between electron and hole. Each method's edges are its own highest filled and lowest empty levels of the same cell with nothing added. They can be tail states, and they and the film's own traps can lie on the miscoordinated atoms that a fast quench leaves. U is the level at which a charge gains an electron less that at which it loses one. It is given only at sites where every carrier is on or beside the defect, and the spin on the Mg changes in both steps with no bond between anions made or broken, so its mean needn't be the difference of the mean levels. A carrier counts as spread if under about half of it lies in a sphere of 15 atoms' volume. So small a cell can't hold a shallow, hydrogen-like state. A state with no unpaired electron is spin-restricted. Each method has its own state of each charge, which is the lowest that it found, except that one with a spread carrier has to be 0.7 eV lower to count, and one with a carrier trapped elsewhere 0.5 eV. Charges that weren't tried can be lower, as the film itself can trap further carriers. A bond is any contact within 0.45 Å of the covalent radii's sum that no third atom bridges at over 80°. Formation energies have the Fermi level at the method's own valence edge, and exchange atoms with hcp Mg and double hcp La. They leave out what the glass itself gained, where undoing the defect shows a gain. If the Mg held all the change, its formal valence would be the charge plus 3. An atom's spin or share is that in its Voronoi cell.", "charges_tried": ["0", "−1"], "site": "1 of 6", "place_angstrom": [1.63, 10.26, 10.71], "bonds_of_the_La_that_was_there_in_r2scan": "O at 2.25, O at 2.40, O at 2.44, O at 2.52, O at 2.60, O at 2.69, O at 2.85 Å", "the_host_cells_atoms_by_number_of_bonds_in_r2scan": {"Hf": {"6": 19, "7": 1}, "La": {"5": 1, "6": 3, "7": 10, "8": 6}, "O": {"3": 19, "4": 50, "5": 1}}, "structure_before_relaxing_made_from_the_r2scan_host": {"lattice_angstrom": [[11.608, 0.095, 0.041], [0.098, 11.899, -0.053], [0.039, -0.054, 11.783]], "positions_angstrom": {"Hf1": [2.3, 10.76, 7.06], "Hf2": [0.79, 4.84, 4.9], "Hf3": [5.36, 8.16, 6.42], "Hf4": [9.33, 5.96, 0.59], "Hf5": [12.0, 3.34, 2.04], "Hf6": [7.18, 4.64, 6.72], "Hf7": [10.53, 9.94, 8.45], "Hf8": [11.01, 7.3, 10.28], "Hf9": [6.46, 11.43, 2.83], "Hf10": [2.31, 1.45, 9.1], "Hf11": [8.48, 4.21, 9.74], "Hf12": [7.86, 10.2, 6.38], "Hf13": [11.11, 9.93, 4.59], "Hf14": [5.86, 2.86, 3.51], "Hf15": [9.37, 4.67, 3.54], "Hf16": [5.29, 5.91, 8.94], "Hf17": [5.64, 5.4, 0.43], "Hf18": [10.75, 1.04, 11.01], "Hf19": [11.95, 11.83, 1.99], "Hf20": [5.27, 2.53, 9.49], "La21": [11.95, 7.47, 2.62], "La22": [5.07, 8.8, 0.74], "La23": [3.11, 9.66, 3.96], "La24": [3.27, 1.43, 1.13], "La25": [8.85, 1.22, 4.67], "La26": [11.21, 3.37, 7.79], "La27": [3.75, 5.93, 3.11], "La28": [5.24, 10.35, 9.31], "La29": [2.32, 4.95, -1.04], "La30": [9.91, 7.21, 6.02], "La31": [0.83, 1.23, 5.16], "La32": [8.38, 0.95, 8.76], "La33": [7.75, 7.97, 9.56], "La34": [5.32, 0.71, 6.45], "La35": [3.8, 4.11, 6.44], "La36": [8.78, 10.27, 12.15], "La37": [7.78, 2.22, 0.89], "La38": [1.71, 7.23, 7.32], "La39": [7.38, 8.02, 3.5], "O40": [5.92, 3.92, 1.78], "O41": [-0.69, 1.63, 12.9], "O42": [8.58, 3.53, 7.79], "O43": [11.54, 5.56, 6.75], "O44": [3.67, 5.67, 0.75], "O45": [4.19, 15.46, 3.96], "O46": [1.38, 4.94, 2.91], "O47": [5.87, 10.18, 6.88], "O48": [4.84, 4.4, 10.46], "O49": [3.82, 1.71, 10.62], "O50": [5.62, 1.35, 1.9], "O51": [7.48, 5.73, 8.66], "O52": [8.1, 0.23, 2.09], "O53": [2.48, 5.85, 5.37], "O54": [5.7, 3.97, 8.1], "O55": [7.17, 2.68, 10.26], "O56": [1.06, -1.17, 5.42], "O57": [7.46, 10.51, 4.42], "O58": [8.72, 0.52, 11.18], "O59": [1.48, 3.27, 9.17], "O60": [9.97, 2.69, 9.98], "O61": [3.13, 11.29, 8.85], "O62": [11.04, 11.21, 0.35], "O63": [1.2, 12.61, 10.5], "O64": [1.77, 3.29, 0.6], "O65": [10.79, 6.0, 4.16], "O66": [0.92, 9.56, 8.04], "O67": [3.4, 5.74, 8.36], "O68": [8.04, 3.09, 3.33], "O69": [9.97, 9.96, 6.36], "O70": [3.36, 8.91, 6.64], "O71": [5.82, 6.83, 1.88], "O72": [8.41, 5.35, 5.27], "O73": [10.23, 4.37, 1.59], "O74": [0.47, -2.08, 2.81], "O75": [10.11, 7.82, 8.42], "O76": [3.9, 2.15, 7.91], "O77": [10.5, -0.09, 9.21], "O78": [8.98, 7.74, 11.55], "O79": [10.99, 9.3, 10.36], "O80": [1.21, 6.81, 9.69], "O81": [12.95, 1.63, 2.8], "O82": [5.53, 7.96, 8.49], "O83": [10.8, 11.91, 3.81], "O84": [3.54, 11.6, 5.65], "O85": [11.29, 6.77, 0.47], "O86": [1.33, 0.75, 7.48], "O87": [7.07, 9.62, 1.88], "O88": [7.77, 0.34, 6.58], "O89": [7.76, 4.86, -0.12], "O90": [0.42, 8.12, 5.25], "O91": [6.01, 0.71, 8.83], "O92": [3.73, 9.47, 10.88], "O93": [9.95, 5.5, 10.23], "O94": [1.49, 3.3, 5.99], "O95": [6.71, 9.75, -0.85], "O96": [11.01, 3.4, 4.01], "O97": [6.22, 1.01, 4.32], "O98": [8.61, 6.21, 2.43], "O99": [5.6, 6.07, 6.63], "O100": [8.39, 10.16, 8.48], "O101": [2.1, 11.41, 1.05], "O102": [6.24, 3.32, 5.58], "O103": [7.49, 8.18, 6.09], "O104": [-1.85, 8.52, 3.77], "O105": [2.62, 7.84, 2.62], "O106": [5.87, 6.81, 10.77], "O107": [10.42, 1.79, 6.3], "O108": [4.63, 10.61, 2.49], "O109": [5.01, 8.07, 4.44], "Mg110": [1.63, 10.26, 10.71]}}, "gap_in_hse06_ev": 5.25, "gap_in_r2scan_ev": 4.15, "levels": [{"charges": "0/−1", "above_valence_edge_in_hse06_ev": 1.07, "below_conduction_edge_in_hse06_ev": 4.18, "above_valence_edge_in_r2scan_ev": 0.28, "notes_on_hse06": ["Here the spin changes on the atoms beside the Mg, and hardly on the Mg itself."]}], "vertical_levels": [{"from_charge": "0", "to_charge": "−1", "above_valence_edge_in_hse06_ev": 2.79, "below_conduction_edge_in_hse06_ev": 2.45}], "states_in_hse06": [{"charge": "0", "unpaired_electrons": 1, "carriers": "on or beside the defect", "lowest_of_the_charges_tried_at_fermi_levels": "below 1.07 eV", "formation_energy_in_r2scan_ev": 5.23, "bonds_of_the_added_Mg": "O at 2.03, O at 2.05, O at 2.05, O at 2.11, O at 2.20 Å", "atoms_with_most_spin": [{"atom": "O92", "spin": 0.95, "from_the_added_atom_angstrom": 2.1, "bonds": "Mg at 2.11, La at 2.58, La at 2.79 Å"}], "other_minima": [{"uncorrected_energy_over_this_in_hse06_ev": 0.33, "unpaired_electrons": 1}, {"uncorrected_energy_over_this_in_hse06_ev": 0.36, "unpaired_electrons": 1}], "unpaired_electrons_tried_in_either_method": [1], "starts": {"HSE06": 4, "r²SCAN": 8}, "largest_force_ev_per_angstrom": 0.025, "relaxed_positions_of_atoms_that_moved_over_0.15_angstrom": {"Hf10": [2.32, 1.28, 9.09], "La29": [2.34, 4.8, -1.09], "O56": [1.14, -1.16, 5.25], "O59": [1.45, 3.09, 9.2], "O61": [3.39, 11.33, 8.56], "O63": [1.22, 12.36, 10.46], "O66": [0.9, 9.49, 7.74], "O74": [0.28, -2.14, 2.77], "O75": [10.12, 7.9, 8.55], "O78": [9.08, 7.85, 11.52], "O79": [11.53, 9.33, 10.29], "O80": [1.15, 6.5, 9.6], "O84": [3.63, 11.5, 5.54], "O92": [3.26, 9.68, 11.02], "O104": [-1.92, 8.5, 3.93], "Mg110": [1.3, 10.45, 11.15]}}, {"charge": "−1", "unpaired_electrons": 0, "lowest_of_the_charges_tried_at_fermi_levels": "above 1.07 eV", "formation_energy_in_r2scan_ev": 5.51, "correction_included_in_hse06_ev": 0.27, "bonds_of_the_added_Mg": "O at 2.02, O at 2.04, O at 2.06, O at 2.15 Å", "unpaired_electrons_tried_in_either_method": [0], "starts": {"HSE06": 1, "r²SCAN": 8}, "largest_force_ev_per_angstrom": 0.027, "relaxed_positions_of_atoms_that_moved_over_0.15_angstrom": {"Hf7": [10.68, 9.94, 8.49], "Hf8": [11.17, 7.39, 10.36], "Hf10": [2.31, 1.29, 9.06], "La24": [3.19, 1.25, 1.09], "La29": [2.36, 4.78, -1.08], "La36": [8.65, 10.33, 12.2], "O56": [1.12, -1.15, 5.22], "O59": [1.42, 3.09, 9.2], "O61": [3.42, 11.43, 8.44], "O62": [10.88, 11.19, 0.37], "O63": [1.26, 12.31, 10.45], "O66": [0.91, 9.49, 7.71], "O74": [0.25, -2.15, 2.76], "O75": [10.15, 7.91, 8.58], "O78": [9.12, 7.86, 11.53], "O79": [11.66, 9.33, 10.29], "O80": [1.16, 6.48, 9.61], "O84": [3.61, 11.5, 5.51], "O92": [3.57, 9.74, 10.94], "O101": [1.96, 11.3, 1.11], "O104": [-1.94, 8.49, 3.93], "Mg110": [1.66, 10.39, 11.08]}}]}